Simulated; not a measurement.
{"material": "amorphous SiO₂/largely crystalline HfO₂ with an oxide layer of 75% Sc and 25% Nb", "family": "dipole layers between amorphous silica and largely crystalline hafnia", "design": {"dopant": "Sc", "codopant": "Nb", "share": 25}, "added_cations_1e14_per_cm2": {"Nb": 1.81, "Sc": 5.44}, "method": "Learned potentials made this structure. NEP89 quenched the two films, and PET-MAD relaxed them, and then, with every mass set to 25 u, melted the middle of the stack at 5000 K, held it at 3200 K for 4.5 ps, cooled it to 1400 K in 9 ps and then to 100 K, and relaxed it. r²SCAN at 500 eV (PAW, Γ point, dipole correction) then relaxed it for up to 12 steps, towards 0.12 eV/Å. Atoms tagged 0 stayed where the potentials put them, and those tagged 2 moved as one body. The undoped stacks' and crystalline oxides' values were calculated beforehand in the DFT code, with the same PAW files. A threshold shift is the vacuum step of a blank, which is the same stack with a layer of HfO₂, less this stack's.", "check_against_measurements": "This method missed its check: for six elements, differences between mean shifts were 0.32 V off, where 0.25 was allowed and predicting no change gives 0.44. That supports a large change's direction, and not its size. The other quantities are unchecked. No measured shift was compared for Nb. Measured with Sc alone, in other stacks: −0.05 V for a whole film of its oxide, with fixed charge taken out (Adachi et al., ECS Transactions 11(4), 157, 2007).", "limits": "There is no silicon channel, gate metal or fixed charge, and the layer was put at the interface by hand. The potentials have no explicit long-range electrostatics. PET-MAD's energies favour large dipoles more than r²SCAN's do, so it probably exaggerates differences between layers. The slab's free faces can set its gap. The melt's height is fixed by an assumed volume for each oxide, which the added thickness mostly repeats.", "note": "This is one small glass. Its step scatters from glass to glass by 0.6 to 1.2 V, depending on the layer, so only the mean of many is a prediction. A state's shares are as the DFT code divides it among the atoms, and another division would give other shares.", "zero_of_the_shifts": "The blank only adds HfO₂ to HfO₂, which should shift nothing, yet its vacuum step lies 0.26 ± 0.05 V from that of the stack with no layer, for an unknown cause. So the zero of these shifts is unsure by about that much, and those from the blank were mostly more negative than the measured ones. This layer's mean shift is negative from the blank and positive from the stack with no layer, so the calculation doesn't show which way it moves a threshold.", "threshold_shift_of_all_cells_V": {"mean": -0.209, "standard_error": 0.058, "cells": 128, "mean_from_the_stack_with_no_layer": 0.055}, "r2SCAN": {"vacuum_step_hafnia_less_silica_eV": -0.129, "slab_gap_eV": 2.777, "highest_filled_state_shares": {"O": 0.95, "Si": 0.0, "Hf": 0.04, "Sc": 0.01, "Nb": 0.0}, "lowest_empty_state_shares": {"O": 0.28, "Si": 0.0, "Hf": 0.02, "Sc": 0.04, "Nb": 0.65}, "threshold_shift_V": -0.645, "largest_force_left_eV_per_angstrom": 0.084, "dopants": {"Nb": {"effective_coordination_number": 4.93, "oxygen_bond_angstrom": 1.946, "share_of_its_oxygens_on_Si": 0.1, "share_of_its_oxygens_on_Hf": 0.7}, "Sc": {"effective_coordination_number": 4.68, "oxygen_bond_angstrom": 2.066, "share_of_its_oxygens_on_Si": 0.44, "share_of_its_oxygens_on_Hf": 0.48}}, "Si_O_Si_bridges": 41, "oxygens_on_one_Si": 14, "O_O_bonds": 0}, "structure_from_the_learned_potentials": {"cell_angstrom": [10.5, 10.5, 29.0], "elements": "O O O O O O Si O O O O Si O Si O O O O O O Si Si O O O Si O O Si Si O O Si O O O Si Si O O O Si O Si O Si O O O O O Si Si Si O O Si Si O Si O Si O Si O O O Si O O O Si O O O Hf O O O Hf Hf Hf O O O Hf Hf O O O O O O O O O O O Hf O O Hf O Hf O Hf O O Hf Hf O O Hf O O Hf Hf Hf O O O O O Hf Hf Hf O O O O O O Hf O O O Hf Hf O O Hf Hf O O Sc O O Sc O O Sc O O O O O O Nb O Sc O O Sc Sc Nb O", "tags": "1000110101101101010001000110101111010011010010111001100011011011001000101211222212112122121222211111122121122121211221122221211112122112111222121111111111111111111111", "positions_angstrom": [[1.874, 4.204, 14.569], [0.661, 9.747, 8.191], [6.392, 0.08, 5.926], [7.056, 6.276, 7.816], [5.714, 0.446, 14.345], [6.62, 4.329, 9.632], [3.548, 4.322, 8.438], [4.05, 10.112, 16.31], [1.014, 5.761, 5.568], [1.672, 9.246, 10.518], [9.437, 6.7, 14.05], [2.032, 4.522, 5.867], [4.658, 6.399, 11.52], [7.362, 8.922, 9.716], [0.21, 8.219, 6.073], [8.806, 2.144, 9.534], [8.786, 9.761, 6.916], [3.497, 5.254, 9.721], [6.623, 9.384, 8.34], [3.448, 2.837, 9.085], [7.683, 5.137, 8.747], [5.845, 7.325, 12.068], [4.848, 4.446, 7.469], [6.923, 8.059, 5.991], [3.56, 4.6, 5.215], [0.971, 8.455, 11.72], [5.041, 3.843, 11.583], [0.083, 6.417, 7.98], [1.526, 10.4, 9.424], [8.781, 2.547, 7.94], [8.712, 8.117, 9.231], [2.701, 4.57, 12.16], [7.148, 10.453, 15.021], [7.222, 8.852, 14.788], [0.452, 0.403, 5.813], [0.161, 4.514, 12.189], [10.4, 6.648, 6.369], [6.131, 1.59, 6.494], [0.09, 7.263, 10.853], [9.201, 1.472, 11.929], [1.228, 3.154, 5.418], [1.47, 3.934, 13.017], [7.602, 1.926, 7.053], [0.953, 1.858, 6.379], [0.908, 1.268, 9.974], [5.069, 4.354, 5.862], [8.83, 5.69, 9.848], [6.329, 8.246, 10.779], [6.655, 1.951, 10.952], [2.431, 1.623, 6.989], [10.278, 2.245, 7.433], [4.164, 0.267, 14.813], [8.088, 1.26, 10.766], [3.51, 1.493, 8.181], [5.62, 2.829, 5.542], [5.017, 1.381, 7.647], [9.826, 6.947, 9.414], [6.546, 3.578, 11.102], [8.871, 6.285, 5.883], [3.952, 4.993, 11.263], [7.029, 0.179, 16.595], [7.275, 6.494, 6.224], [7.135, 6.641, 12.662], [3.287, 8.176, 13.645], [2.263, 4.556, 7.479], [8.531, 4.134, 7.808], [7.958, 10.222, 10.449], [10.399, 9.663, 6.746], [6.222, 5.468, 5.469], [3.064, 0.186, 8.99], [4.938, 7.912, 13.392], [7.186, 9.444, 6.805], [8.5, 0.766, 14.55], [4.008, 10.258, 23.772], [3.171, 9.168, 18.636], [9.337, 7.827, 19.538], [9.244, 2.612, 21.771], [7.504, 7.818, 23.727], [7.51, 10.261, 23.775], [5.755, 3.859, 23.355], [5.729, 3.391, 19.691], [7.506, 1.201, 22.25], [5.726, 1.897, 18.345], [5.818, 9.722, 19.218], [4.005, 2.566, 23.722], [7.288, 0.401, 18.501], [4.01, 6.446, 22.249], [9.257, 0.082, 21.961], [1.833, 4.13, 17.366], [4.004, 5.009, 23.78], [0.471, 1.399, 20.066], [2.25, 2.605, 21.77], [0.51, 5.005, 23.785], [9.252, 7.859, 21.769], [5.759, 0.083, 21.958], [2.23, 6.761, 17.818], [4.751, 5.845, 15.461], [0.604, 8.995, 19.623], [2.274, 2.747, 19.653], [7.49, 7.049, 20.027], [0.53, 6.527, 20.029], [5.759, 9.111, 23.347], [5.753, 2.609, 21.767], [2.175, 2.475, 16.114], [7.505, 5.01, 23.784], [9.203, 2.87, 19.706], [2.858, 7.497, 15.069], [0.5, 2.563, 23.725], [9.254, 3.86, 23.359], [5.729, 7.73, 19.388], [5.758, 5.33, 21.965], [3.795, 3.945, 19.813], [7.507, 6.449, 22.255], [4.058, 6.882, 20.115], [3.752, 1.296, 20.157], [2.26, 9.108, 23.348], [0.511, 6.443, 22.252], [6.111, 7.385, 15.537], [2.394, 1.562, 17.901], [2.266, 7.855, 21.763], [7.499, 2.567, 23.728], [4.014, 7.816, 23.72], [9.258, 5.333, 21.973], [0.508, 5.431, 18.215], [4.006, 1.197, 22.247], [2.749, 5.491, 15.999], [7.221, 2.916, 15.969], [5.725, 7.691, 17.391], [0.245, 1.921, 15.464], [0.515, 7.814, 23.719], [9.483, 4.135, 17.339], [2.258, 5.327, 21.962], [9.258, 9.112, 23.353], [8.786, 9.549, 18.725], [9.286, 4.162, 14.787], [0.508, 10.254, 23.778], [5.796, 4.304, 16.422], [2.252, 7.776, 19.672], [5.783, 4.814, 18.231], [2.255, 0.079, 21.959], [0.506, 1.195, 22.252], [2.256, 3.859, 23.355], [3.903, 3.693, 16.237], [5.759, 7.858, 21.763], [4.184, 0.423, 18.447], [9.467, 6.747, 17.826], [7.712, 1.41, 20.181], [8.87, 5.621, 12.386], [3.282, 9.778, 13.828], [0.925, 9.838, 16.794], [0.178, 0.056, 18.466], [7.666, 4.02, 19.88], [3.302, 1.606, 14.774], [9.115, 1.646, 17.91], [2.207, 7.718, 12.523], [0.481, 3.934, 19.615], [1.144, 2.325, 12.754], [9.34, 5.843, 15.624], [0.66, 5.963, 16.056], [2.48, 8.797, 16.728], [7.787, 4.041, 11.982], [7.325, 5.863, 15.89], [10.263, 0.712, 13.588], [0.078, 2.624, 11.046], [9.049, 2.701, 16.163], [0.166, 9.458, 12.691]]}, "structure_after_r2SCAN": {"cell_angstrom": [10.5, 10.5, 29.0], "elements": "O O O O O O Si O O O O Si O Si O O O O O O Si Si O O O Si O O Si Si O O Si O O O Si Si O O O Si O Si O Si O O O O O Si Si Si O O Si Si O Si O Si O Si O O O Si O O O Si O O O Hf O O O Hf Hf Hf O O O Hf Hf O O O O O O O O O O O Hf O O Hf O Hf O Hf O O Hf Hf O O Hf O O Hf Hf Hf O O O O O Hf Hf Hf O O O O O O Hf O O O Hf Hf O O Hf Hf O O Sc O O Sc O O Sc O O O O O O Nb O Sc O O Sc Sc Nb O", "tags": "1000110101101101010001000110101111010011010010111001100011011011001000101211222212112122121222211111122121122121211221122221211112122112111222121111111111111111111111", "positions_angstrom": [[1.89, 4.296, 14.379], [0.661, 9.747, 8.191], [6.392, 0.08, 5.926], [7.056, 6.276, 7.816], [5.741, 0.615, 13.973], [6.613, 4.296, 9.601], [3.548, 4.322, 8.438], [4.058, 10.32, 15.951], [1.014, 5.761, 5.568], [1.644, 9.362, 10.534], [9.445, 6.919, 13.983], [2.032, 4.522, 5.867], [4.721, 6.29, 11.573], [7.403, 8.867, 9.676], [0.21, 8.219, 6.073], [8.773, 2.098, 9.508], [8.786, 9.761, 6.916], [3.555, 5.318, 9.662], [6.623, 9.384, 8.34], [3.448, 2.837, 9.085], [7.683, 5.137, 8.747], [5.889, 7.267, 12.038], [4.848, 4.446, 7.469], [6.923, 8.059, 5.991], [3.56, 4.6, 5.215], [0.96, 8.473, 11.664], [4.958, 3.73, 11.477], [0.083, 6.417, 7.98], [1.514, 10.451, 9.398], [8.781, 2.547, 7.94], [8.746, 8.115, 9.145], [2.618, 4.571, 11.96], [7.128, 10.643, 14.76], [7.313, 9.07, 14.47], [0.452, 0.403, 5.813], [0.101, 4.517, 12.059], [10.4, 6.648, 6.369], [6.131, 1.59, 6.494], [0.142, 7.308, 10.763], [9.205, 1.439, 11.868], [1.228, 3.154, 5.418], [1.433, 3.955, 12.867], [7.602, 1.926, 7.053], [0.953, 1.858, 6.379], [0.903, 1.353, 9.854], [5.069, 4.354, 5.862], [8.813, 5.696, 9.824], [6.459, 8.043, 10.708], [6.625, 1.879, 10.885], [2.431, 1.623, 6.989], [10.278, 2.245, 7.433], [4.186, 0.44, 14.447], [8.068, 1.203, 10.744], [3.51, 1.493, 8.181], [5.62, 2.829, 5.542], [5.017, 1.381, 7.647], [9.827, 6.93, 9.404], [6.484, 3.501, 11.044], [8.871, 6.285, 5.883], [3.951, 4.956, 11.197], [6.86, 0.339, 16.309], [7.275, 6.494, 6.224], [7.043, 6.612, 12.908], [3.325, 8.297, 13.418], [2.263, 4.556, 7.479], [8.531, 4.134, 7.808], [7.948, 10.154, 10.466], [10.399, 9.663, 6.746], [6.222, 5.468, 5.469], [3.064, 0.186, 8.99], [4.972, 8.08, 13.185], [7.186, 9.444, 6.805], [8.526, 1.001, 14.466], [4.075, 10.422, 23.399], [3.217, 9.345, 18.258], [9.408, 8.021, 19.202], [9.311, 2.775, 21.397], [7.571, 7.982, 23.353], [7.577, 10.424, 23.401], [5.822, 4.023, 22.981], [5.768, 3.571, 19.371], [7.574, 1.364, 21.876], [5.796, 2.101, 18.026], [5.874, 9.839, 18.866], [4.072, 2.729, 23.348], [7.328, 0.529, 18.18], [4.077, 6.609, 21.875], [9.324, 0.245, 21.587], [1.956, 4.231, 17.164], [4.071, 5.172, 23.407], [0.52, 1.552, 19.671], [2.317, 2.769, 21.396], [0.577, 5.169, 23.411], [9.319, 8.023, 21.396], [5.826, 0.246, 21.584], [2.319, 6.888, 17.506], [4.83, 5.988, 15.151], [0.671, 9.169, 19.201], [2.335, 2.901, 19.281], [7.569, 7.221, 19.637], [0.599, 6.714, 19.682], [5.826, 9.274, 22.973], [5.82, 2.772, 21.393], [2.26, 2.615, 15.801], [7.572, 5.174, 23.411], [9.251, 3.027, 19.346], [2.92, 7.628, 14.842], [0.567, 2.727, 23.352], [9.321, 4.024, 22.986], [5.802, 7.832, 18.956], [5.826, 5.493, 21.591], [3.838, 4.108, 19.498], [7.574, 6.612, 21.881], [4.127, 7.059, 19.737], [3.816, 1.451, 19.78], [2.328, 9.271, 22.974], [0.578, 6.606, 21.878], [6.261, 7.484, 15.114], [2.434, 1.658, 17.557], [2.333, 8.018, 21.389], [7.566, 2.731, 23.354], [4.081, 7.98, 23.347], [9.325, 5.497, 21.599], [0.614, 5.539, 17.948], [4.074, 1.36, 21.874], [2.863, 5.632, 15.779], [7.244, 3.089, 15.669], [5.806, 7.881, 16.958], [0.299, 2.087, 15.195], [0.582, 7.977, 23.345], [9.585, 4.278, 17.01], [2.325, 5.491, 21.588], [9.325, 9.276, 22.979], [8.85, 9.703, 18.317], [9.255, 4.389, 14.482], [0.575, 10.418, 23.404], [5.859, 4.483, 16.166], [2.333, 7.952, 19.315], [5.784, 5.068, 17.96], [2.322, 0.243, 21.585], [0.573, 1.359, 21.878], [2.323, 4.023, 22.981], [3.982, 3.823, 15.947], [5.826, 8.022, 21.389], [4.264, 0.581, 18.074], [9.561, 6.896, 17.495], [7.792, 1.555, 19.821], [8.81, 5.404, 12.698], [3.286, 9.906, 13.513], [0.935, 10.006, 16.33], [0.244, 0.236, 18.059], [7.725, 4.181, 19.508], [3.332, 1.785, 14.386], [9.128, 1.801, 17.527], [2.253, 7.727, 12.354], [0.53, 4.092, 19.348], [1.116, 2.346, 12.617], [9.419, 6.063, 15.556], [0.772, 6.042, 15.789], [2.521, 8.99, 16.38], [7.666, 3.989, 11.977], [7.405, 5.978, 15.719], [10.338, 0.73, 13.533], [0.013, 2.651, 10.942], [9.062, 2.83, 15.814], [0.182, 9.443, 12.686]]}, "run_times": ["melt and quench of 2 cells with the learned potential PET-MAD, 64 runs (166 atoms): 2,977 to 4,756 s each on 4 vCPUs (AMD EPYC, Intel Xeon).", "r²SCAN relaxation, 128 runs (166 atoms): 106 to 1,069 s each on 16 vCPUs (AMD EPYC, Intel Xeon).", "HSE06 single point, 4 runs (166 atoms): 467 to 502 s each on 16 vCPUs (AMD EPYC)."]}